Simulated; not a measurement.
{"property": "migration barrier of a dopant or an impurity", "host": "MgO", "host_structure": "rock-salt", "guest": "Pd", "defect": "interstitial Pd", "charge": 0, "unpaired_electrons": 0, "choice_of_charge": "A rough first look in r²SCAN tried the charges +2, +1 and 0. This one was taken as the lowest of those over part of the gap. It needn't be the stable one at a given Fermi level.", "definition": "The highest point of the lowest path that was found on which the guest can travel without end in at least one direction, counted from the defect's lowest form (a form is a relaxed local minimum), at a fixed charge and spin. As for diffusion in equilibrium, the path needn't pass through that form, though a guest that starts there has to get out of it first. The guest may take a host atom's site while that atom stays beside it (within 3.3 Å for the lowest form, unless the path has a lower one, and about 4.7 Å on the way, or 0.3 Å more in the larger cell). It leaves out the energy to form the defect, and any trapping at others.", "method": "Plane-wave PAW DFT in our DFT code, on the host's r²SCAN lattice, with the supercell fixed and all atoms free. Forms were relaxed from many starts and joined by climbing-image elastic bands, in r²SCAN at 420 eV, in 128 sites with one mean-value k-point. The search then went on from its low forms and hops in 250 sites with the Γ point. In all it took 52 relaxations and 31 bands in r²SCAN. r²SCAN's barrier is from single points on the deciding structures, at 520 eV with one mean-value k-point. HSE06's adds to each of those the change from r²SCAN to HSE06 in the 128-site cell, where both relaxed the forms and the bands. HSE06 had no search of its own. The barrier has no spin polarisation. Single points at 420 eV, with the searches' k-points, then tested the lowest form and the highest saddle against r²SCAN's triplet and, if that lay under 2.5 eV above, against a start with opposite spins. Warnings about magnetism can come from those. There is no zero-point, thermal, spin–orbit or added dispersion term.", "known_errors": "Against measured barriers of interstitials, r²SCAN missed 13 in covalent semiconductors, mostly silicon, by 0.11 eV on average (at worst 0.75 too low); 5 of H, Li and He in TiO₂, SnO₂ and In₂O₃ by 0.42 eV on average (at worst 1.15 too low); and 10 loosely measured ones, most in nitrides, by 0.43 eV on average (at worst 1.15 too low). HSE06 did about as well. None was of a halogen or in HfO₂, ZrO₂ or Al₂O₃, and a measured barrier can include trapping or be along a harder direction. The search can miss a lower form or path. A second one, with other random starts and twice the effort, moved 3 of 97 barriers by over 0.1 eV. VASP, on the same structures, came within 0.02 eV of 18 r²SCAN barriers of closed-shell defects in hosts with a gap, on average, and 0.11 at worst.", "migration_barrier_eV": {"r2SCAN": 0.38, "HSE06": 0.34}, "r2SCAN_barrier_is_for_travel": "in all three dimensions", "directions": {"about": "These are r²SCAN's as relaxed, and those by extent count from form A. Directions and planes are in the conventional cell, and stand for their equivalents, which together may span more dimensions than one path does. All but the lowest had a lighter search, and so are upper bounds.", "r2SCAN_barriers_by_extent_of_travel_eV": {"in all three dimensions": 0.38}}, "path": {"about": "Structures and energies here are r²SCAN's as relaxed, before the final single points, and energies count from form A. A letter stands for all of a form's copies by symmetry, and a hop may be taken either way. Up to five of the lowest forms are listed, with those on the path. Other atoms than those named may lie well off their sites.", "forms": {"A": {"r2SCAN_energy_eV": 0.0, "is": "Pd between the sites. Nearest to the guest are 2 O at 1.97 Å and 2 Mg at 2.15 Å."}}, "hops": [{"hop": 1, "between": ["A", "A"], "largest_moves": "Pd by 1.2 Å", "r2SCAN_energies_along_it_eV": [0.0, 0.15, 0.38, 0.15, 0.0], "is_the_highest": true}, {"hop": 2, "between": ["A", "A"], "largest_moves": "Pd by 0.5 Å, Mg by 0.4 Å and Mg by 0.4 Å", "r2SCAN_energies_along_it_eV": [0.0, 0.02, 0.02, 0.02, 0.0]}], "a_sequence_of_hops_that_repeats": [1, 2], "at_the_highest_saddle": "Nearest to the guest are 3 O at 2.00 to 2.18 Å, 4 Mg at 2.15 to 2.41 Å and 1 O at 2.45 Å."}, "r2SCAN_as_relaxed_by_sites_in_the_supercell_eV": {"128": 0.36, "250": 0.38, "128, for the larger cell's form and saddle": 0.38}, "structures": {"about": "The cells are the host's r²SCAN ones. The atoms are those within 4.5 Å of the guest, in Å from it, as r²SCAN relaxed them. The saddle needn't lie beside the lowest form.", "space_group": "Fm-3m (225)", "conventional_cell_ang": [[4.204, 0.0, 0.0], [0.0, 4.204, 0.0], [0.0, 0.0, 4.204]], "supercell_ang": [[0.0, 10.511, 10.511], [10.511, 0.0, 10.511], [10.511, 10.511, 0.0]], "lowest_form": ["Pd 0.00 0.00 0.00", "O 0.22 1.38 -1.38", "O 0.22 -1.38 1.38", "Mg 0.43 -1.49 -1.49", "Mg 0.43 1.49 1.49", "Mg -1.91 1.11 -1.11", "Mg -1.91 -1.11 1.11", "O -1.95 -1.14 -1.14", "O -1.95 1.14 1.15", "Mg 2.27 1.07 -1.06", "Mg 2.27 -1.07 1.07", "O 2.39 -1.15 -1.15", "O 2.39 1.15 1.15", "Mg 0.22 1.08 -3.27", "Mg 0.22 3.27 -1.08", "Mg 0.22 -3.27 1.08", "Mg 0.22 -1.08 3.27", "O 0.24 -1.10 -3.31", "O 0.24 -3.31 -1.10", "O 0.24 3.31 1.10", "O 0.24 1.10 3.31", "Mg -1.90 -1.06 -3.19", "Mg -1.90 -3.19 -1.06", "Mg -1.90 3.19 1.06", "Mg -1.90 1.06 3.19", "O -1.89 1.05 -3.20", "O -1.89 3.20 -1.05", "O -1.89 -3.20 1.05", "O -1.89 -1.05 3.20", "O 2.34 1.04 -3.19", "O 2.34 3.20 -1.04", "O 2.34 -3.20 1.05", "O 2.34 -1.04 3.20", "Mg 2.40 -1.05 -3.24", "Mg 2.40 -3.24 -1.05", "Mg 2.40 3.24 1.05", "Mg 2.40 1.05 3.24", "O -3.97 1.06 -1.05", "O -3.97 -1.06 1.06", "Mg -3.97 -1.06 -1.06", "Mg -3.97 1.06 1.07"], "highest_saddle": ["Pd 0.00 0.00 0.00", "O 0.95 -0.95 1.49", "Mg 1.09 -1.09 -1.49", "O 0.73 1.65 -1.21", "O -1.65 -0.73 -1.21", "Mg 0.81 1.66 1.30", "Mg -1.66 -0.81 1.30", "Mg -1.51 1.51 -1.11", "O -1.52 1.52 1.17", "Mg 2.82 -0.70 1.11", "Mg 0.70 -2.82 1.11", "O 2.91 -0.73 -1.09", "O 0.73 -2.91 -1.09", "Mg 2.75 1.43 -1.03", "Mg -1.43 -2.75 -1.03", "O 2.81 1.45 1.10", "O -1.45 -2.81 1.10", "O 0.72 -0.72 -3.28", "Mg 0.70 -0.70 3.32", "Mg 0.68 1.45 -3.17", "Mg -1.45 -0.68 -3.17", "O 0.69 1.46 3.26", "O -1.46 -0.69 3.26", "O -1.44 1.44 -3.17", "Mg 0.68 3.59 -1.05", "Mg -3.59 -0.68 -1.05", "Mg -1.44 1.44 3.21", "O 0.69 3.59 1.11", "O -3.59 -0.69 1.11", "O -3.56 1.44 -1.03", "O -1.44 3.56 -1.03", "Mg -3.55 1.44 1.09", "Mg -1.44 3.55 1.09", "O 2.84 -2.84 1.07", "Mg 2.89 -2.89 -1.00", "O 2.86 -0.68 3.27", "O 0.68 -2.86 3.27", "Mg 2.90 -0.66 -3.24", "Mg 0.66 -2.90 -3.24", "O 2.81 1.41 -3.16", "O -1.41 -2.81 -3.16"]}, "warnings_in_any_run_including_those_set_aside": {"cutoff_below_recommended": "The cutoff of 420 eV is below the recommended 500 eV.", "neb_end_point": "The last end point is at least 0.016 eV higher than another geometry on the same side of the energy maximum, so the barrier from this end point is underestimated."}, "run_times": ["a first look at one charge, with several r²SCAN relaxations side by side, in our DFT code (129 atoms): 333 s on 16 vCPUs (AMD EPYC).", "a stretch of the search, which is many r²SCAN relaxations and elastic bands, in our DFT code, 2 runs (129 to 251 atoms): 572 to 3,303 s each on 16 vCPUs (AMD EPYC).", "r²SCAN single point, in our DFT code, 2 runs (129 atoms): 28 to 38 s each on 16 vCPUs (AMD EPYC).", "r²SCAN single point, at the higher cutoff and on the finer mesh, in our DFT code, 2 runs (251 atoms): 63 to 65 s each on 16 vCPUs (AMD EPYC).", "relaxations in r²SCAN and then in HSE06, in our DFT code (129 atoms): 104 s on 16 vCPUs (AMD EPYC).", "elastic bands in r²SCAN and then in HSE06, with their ends' relaxations, in our DFT code (129 atoms): 485 s on 16 vCPUs (AMD EPYC).", "HSE06 single point, in our DFT code (129 atoms): 89 s on 16 vCPUs (AMD EPYC).", "r²SCAN single points that test a closed shell against spin-polarised states, in our DFT code, 3 runs (129 to 251 atoms): 71 to 145 s each on 16 vCPUs (AMD EPYC)."]}